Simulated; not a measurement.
{"formula": "Tl4SeS2", "space_group": "Cmcm", "property": "plasma frequency and Fermi velocity", "method": {"name": "r²SCAN+rVV10", "program": "The DFT code and BoltzTraP2 26.3.1", "known_error": "In our tests on 28 metals, its plasma frequencies missed the measured ones by 13% in the median and were mostly too high, most of all in the magnets Fe and FeSn, at 1.7 and 2.6 times the measured."}, "notes": ["BoltzTraP2 interpolated the bands from 12342 irreducible k-points. The sums over the Fermi surface are at 300 K, without spin–orbit coupling. The plasma frequency is Drude's, unscreened. All electrons are taken to have one mean free path λ, which isn't calculated. Correlations that make electrons heavier are left out."], "caution": "Some of these results are doubtful; see the notes after them.", "values": {"plasma_frequency_eV": 0.43, "rms_fermi_velocity_1e5_m_per_s": 3.13, "resistivity_times_mean_free_path_1e-16_ohm_m2": 889, "lowest_plasma_frequency_eV": 0.36, "highest_plasma_frequency_eV": 0.49, "resistivity_times_mean_free_path_along_best_axis_1e-16_ohm_m2": 705, "resistivity_times_mean_free_path_along_worst_axis_1e-16_ohm_m2": null}, "structure": {"cell": {"a": 4.288, "b": 14.472, "c": 13.226}, "sites": [["Tl", "4a", 0, 0, 0], ["Tl", "4c", 0, 0.4455, 0.25], ["Tl", "8f", 0, 0.2839, 0.6231], ["Se", "4c", 0, 0.0602, 0.25], ["S", "8f", 0, 0.3533, 0.0848]], "relaxed_in": "r²SCAN+rVV10", "starting_structure": "a calculated one from the Alexandria database"}, "ground_state": {"method": "r²SCAN+rVV10", "program": "dft", "energy_above_hull_meV_per_atom": 19, "magnetic_order": "none"}, "notes_on_the_results": {"notes": ["The plasma frequency is 0.49 eV along c, 0.43 along b and 0.36 along a, with a root mean square of 0.43. On their own k-mesh, these sums have 0.021 states per eV and atom at the Fermi level.", "The resistivity times λ is 705 × 10⁻¹⁶ Ω m² along c, 818 along b and 1400 along a, with a harmonic mean of 889. A product of over 999 isn't given as a value, since it is only rough, and the k-mesh's noise can make it far too low.", "In this method it has few carriers, whose number rests on a slight overlap of the bands, so these figures are only rough.", "The remaining notes are on the crystal's structure and ground state.", "The ground state's bands, in r²SCAN+rVV10, touch or overlap only slightly, and that functional can close a real gap."]}, "run_times": {"this_property": ["r²SCAN+rVV10 single point with band energies, 21 runs (14 atoms, 108 k-points): from 14 s (bands at 50 k-points) to 3.0 min (bands at 1,764 k-points) on 16 vCPUs, summing to 30 min.", "BoltzTraP2, band interpolation and Boltzmann transport, 5 runs (14 atoms, 4 bands): from 2 s (50 irreducible k-points) to 16 s (1,615 irreducible k-points) on 4 vCPUs (AMD EPYC), summing to 28 s.", "BoltzTraP2, band interpolation and Boltzmann transport, 2 runs (14 atoms, 4 bands): 58 s (4,487 irreducible k-points) and 8.2 min (12,342 irreducible k-points) on 32 vCPUs.", "Together these used 13 vCPU-hours."]}}